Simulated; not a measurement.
{"material": "ZrO2 with Ce on 6.25% of the cation sites, with the dopants filling adjacent cation planes in turn, normal to the polar phase's b axis, stress-free", "wanted": "its permittivity, stiffness and piezoelectric constants", "series": ["ZrO2 with 2 Ce on cation sites, in a cell of 32 formula units, stress-free: the dopants' arrangement changes", "ZrO2 with 2 X on cation sites, in a cell of 32 formula units, with the dopants filling adjacent cation planes in turn, normal to the polar phase's b axis, stress-free: the element X changes", "ZrO2 with n Ce on cation sites, in a cell of 32 formula units, with the dopants filling adjacent cation planes in turn, normal to the polar phase's b axis, stress-free: the number n changes"], "method": "Plane-wave PAW DFT in our DFT code, at 0 K, in a neutral periodic cell of 32 formula units, Zr30Ce2O64, with a smooth cutoff centred at 570 eV (510 in HSE06). Structures were searched with the learned potential PET-MAD, and relaxed on the forces of r²SCAN+rVV10. The search for the tetragonal phase leans against forms in which Hf and Zr lose their eighth bond, so such a form can lie lower. The cell's edges are relaxed and its angles held, but for the monoclinic one. Values in r²SCAN, PBEsol, LDA and HSE06 are each relaxed again in that functional, on its own lattice. Gaps are between the last filled and the first empty level on four k-points that include Γ, after a search for lower electronic states. Optical permittivities and Born charges are by perturbation theory, on k-points that our DFT code refines. The ions' harmonic response, the stiffness and the Berry phases are by finite differences on the k-point (¼, ¼, ¼), and in HSE06 on those four points.", "definitions": "Permittivities are relative and at fixed strain, stiffnesses are at fixed field, and piezoelectric constants are the proper ones. All are those of one domain, with no part from moving walls, hopping defects or a change of phase. Axes 1, 2 and 3 are x, y and z, which lie along or near each cell's a, b and c. In the polar phase a is the long axis, and c points along the polarisation as counted from the fluorite structure. The tetragonal phase has a cell like the fluorite's, and its fourfold axis is that of its largest shift, which is usually a. d33f is along c, with the plane across it clamped. A mean is a third of the trace. The effective polar frequency is that at which one vibration with all the Born charges' strength would give the ions' part of the permittivity. The shifts are means along axis 3, for a field or a strain along it, and linearity is tested only there. Coordinations are Hoppe's effective ones.", "known_errors": ["Mean errors of r²SCAN+rVV10 against measurements at room temperature, with marks that were set beforehand: monoclinic and polar fluorites' static permittivity, 17% on 4 values (mark 25%); bulk yttria-stabilised zirconia's static permittivity, 21% on 4 values (mark 20%) and 44% on 1 change with doping, which misses; doped tetragonal and cubic films' static permittivity, 41% on 6 values (mark 25%), which misses; yttria-stabilised zirconia's optical permittivity, 9% on 1 value (mark 10%).", "For HfO2 and its alloys alone, the sizes were off by these amounts: static permittivity −31 to +145% (8 values).", "For ZrO2 and its alloys alone, the sizes were off by these amounts: static permittivity −11 to +27% (6 values); optical permittivity +9% (1 value).", "Laboratories differ by up to about half on these permittivities. Stiffnesses, piezoelectric constants, strained films and uncompensated vacancies weren't checked against measurements.", "Against denser k-meshes, in one or two doped cells, the semilocal permittivities, stiffnesses and e33 moved by 0.2% at most, and the shears' e by under 2%, but the one k-point splits tetragonal HfO2's two equal principal values by up to 6%.", "In 16 polar cells VASP, along our DFT code's patterns of shifts, differed on average by 2.9% in the ions' part of ε33, 3.7% in e33 and 0.6% in C33.", "In 3 doped hafnias, the standard deviation between two or three quasi-random arrangements was 0 to 2% in the monoclinic phase's mean static permittivity, 1 to 5% in the polar one's, 18 to 39% in the tetragonal one's and 7 to 43% in e33.", "In 5 doped zirconias, the standard deviation between two or three quasi-random arrangements was 0 to 1% in the monoclinic phase's mean static permittivity, 1 to 10% in the polar one's, 2 to 7% in the tetragonal one's and 3 to 32% in e33."], "phases": {"polar orthorhombic (Pca2₁)": {"mean_static_permittivity": {"r²SCAN+rVV10": 26.4, "r²SCAN": 27.3, "PBEsol": 27.9, "LDA": 26.1, "HSE06": 26.2}, "static_permittivity_11_22_33": {"r²SCAN+rVV10": [22.3, 27.9, 28.9], "r²SCAN": [22.9, 29.1, 29.9], "PBEsol": [23.7, 30.0, 29.9], "LDA": [22.2, 27.8, 28.1], "HSE06": [21.8, 27.9, 28.8]}, "mean_optical_permittivity": {"r²SCAN+rVV10": 5.19, "r²SCAN": 5.17, "PBEsol": 5.68, "LDA": 5.66, "HSE06": 4.75}, "e33_C_per_m2": {"r²SCAN+rVV10": -1.88, "r²SCAN": -1.65, "PBEsol": -1.76, "LDA": -2.03, "HSE06": -1.56}, "e31_C_per_m2": {"r²SCAN+rVV10": -1.66, "r²SCAN": -1.92, "PBEsol": -1.52, "LDA": -1.15, "HSE06": -2.01}, "e32_C_per_m2": {"r²SCAN+rVV10": -1.95, "r²SCAN": -1.93, "PBEsol": -1.82, "LDA": -1.76, "HSE06": -1.85}, "e15_C_per_m2": {"r²SCAN+rVV10": -0.22, "r²SCAN": -0.28, "PBEsol": -0.22, "LDA": -0.14, "HSE06": -0.3}, "e24_C_per_m2": {"r²SCAN+rVV10": 0.72, "r²SCAN": 0.73, "PBEsol": 0.77, "LDA": 0.78, "HSE06": 0.64}, "d33_pm_per_V": {"r²SCAN+rVV10": -3.4, "r²SCAN": -2.5, "PBEsol": -3.3, "LDA": -4.5, "HSE06": -2.1}, "d31_pm_per_V": {"r²SCAN+rVV10": -2.2, "r²SCAN": -3.7, "PBEsol": -1.9, "LDA": -0.2, "HSE06": -4.3}, "d32_pm_per_V": {"r²SCAN+rVV10": -3.1, "r²SCAN": -3.0, "PBEsol": -3.1, "LDA": -2.9, "HSE06": -2.5}, "d15_pm_per_V": {"r²SCAN+rVV10": -2.6, "r²SCAN": -3.4, "PBEsol": -2.7, "LDA": -1.5, "HSE06": -3.9}, "d24_pm_per_V": {"r²SCAN+rVV10": 8.6, "r²SCAN": 8.8, "PBEsol": 9.8, "LDA": 9.4, "HSE06": 7.5}, "d33f_pm_per_V": {"r²SCAN+rVV10": -5.21, "r²SCAN": -4.51, "PBEsol": -5.0, "LDA": -5.67, "HSE06": -4.02}, "C11_C22_C33_GPa": {"r²SCAN+rVV10": [364, 380, 364], "r²SCAN": [342, 379, 370], "PBEsol": [354, 369, 355], "LDA": [390, 387, 363], "HSE06": [339, 397, 390]}, "C23_C13_C12_GPa": {"r²SCAN+rVV10": [126, 110, 146], "r²SCAN": [126, 103, 135], "PBEsol": [126, 113, 145], "LDA": [134, 130, 165], "HSE06": [131, 100, 133]}, "C44_C55_C66_GPa": {"r²SCAN+rVV10": [85, 85, 120], "r²SCAN": [83, 79, 114], "PBEsol": [79, 80, 114], "LDA": [84, 89, 123], "HSE06": [87, 78, 115]}, "Hill_bulk_and_shear_moduli_GPa": {"r²SCAN+rVV10": [208, 105], "r²SCAN": [202, 102], "PBEsol": [205, 99], "LDA": [221, 105], "HSE06": [205, 104]}, "gap_eV": {"r²SCAN+rVV10": 2.4, "r²SCAN": 2.36, "PBEsol": 2.12, "LDA": 2.18, "HSE06": 4.12}, "lattice_constants_A": {"r²SCAN+rVV10": [5.289, 5.088, 5.108], "r²SCAN": [5.305, 5.099, 5.123], "PBEsol": [5.274, 5.077, 5.096], "LDA": [5.23, 5.043, 5.057], "HSE06": [5.287, 5.082, 5.107]}, "what_explains_them_in_r²SCAN+rVV10": {"volume_per_cation_site_A3": 34.36, "density_g_per_cm3": 6.102, "by_element": {"Ce": {"coordination": 6.8, "bond_A": 2.268, "bader_charge_e": 2.41, "mean_born_charge_e": 5.54, "shift_against_O_pm_per_MV_per_cm": 1.3, "shift_against_O_pm_per_percent_of_strain": -2.11}, "Zr": {"coordination": 6.7, "bond_A": 2.149, "bader_charge_e": 2.69, "mean_born_charge_e": 5.41, "shift_against_O_pm_per_MV_per_cm": 0.96, "shift_against_O_pm_per_percent_of_strain": -1.28}, "O": {"coordination": 3.4, "bond_A": 2.153, "bader_charge_e": -1.34, "mean_born_charge_e": -2.71}}, "largest_shear_stress_that_the_held_shape_leaves_GPa": 0.5, "anions'_mean_polar_shift_A": 0.281, "effective_polar_frequency_per_cm": 297, "ions'_part_of_the_permittivity_33": {"linear": 23.8, "between fields of ±1 MV/cm": 23.8}, "with_the_ions_clamped": {"e33_C_per_m2": 0.66, "C33_GPa": 415}, "ions'_part_of_e33_C_per_m2": {"linear": -2.54, "between strains of ±0.5%": -2.54}}}, "tetragonal (P4₂/nmc)": {"mean_static_permittivity": {"r²SCAN+rVV10": 47.7, "r²SCAN": 56.4, "PBEsol": 50.0, "LDA": 39.1, "HSE06": 52.4}, "static_permittivity's_principal_values": {"r²SCAN+rVV10": [19.5, 61.0, 62.5], "r²SCAN": [19.3, 74.0, 75.9], "PBEsol": [21.1, 63.5, 65.3], "LDA": [21.9, 47.3, 48.2], "HSE06": [19.4, 68.2, 69.5]}, "mean_optical_permittivity": {"r²SCAN+rVV10": 5.23, "r²SCAN": 5.2, "PBEsol": 5.74, "LDA": 5.75, "HSE06": 4.8}, "Hill_bulk_and_shear_moduli_GPa": {"r²SCAN+rVV10": [192, 76]}, "gap_eV": {"r²SCAN+rVV10": 2.75, "r²SCAN": 2.7, "PBEsol": 2.46, "LDA": 2.53, "HSE06": 4.36}, "lattice_constants_A": {"r²SCAN+rVV10": [5.217, 5.104, 5.104], "r²SCAN": [5.245, 5.115, 5.115], "PBEsol": [5.192, 5.091, 5.09], "LDA": [5.125, 5.054, 5.053], "HSE06": [5.219, 5.096, 5.096]}, "share_of_Hf_and_Zr_with_eight_bonds_of_those_that_vacancies_allow": {"r²SCAN+rVV10": 1.0, "r²SCAN": 1.0, "PBEsol": 1.0, "LDA": 1.0, "HSE06": 1.0}, "what_explains_them_in_r²SCAN+rVV10": {"volume_per_cation_site_A3": 33.98, "density_g_per_cm3": 6.171, "by_element": {"Ce": {"coordination": 7.7, "bond_A": 2.293, "bader_charge_e": 2.42, "mean_born_charge_e": 5.4, "shift_against_O_pm_per_MV_per_cm": 1.52}, "Zr": {"coordination": 6.7, "bond_A": 2.158, "bader_charge_e": 2.7, "mean_born_charge_e": 5.48, "shift_against_O_pm_per_MV_per_cm": 2.25}, "O": {"coordination": 3.4, "bond_A": 2.166, "bader_charge_e": -1.34, "mean_born_charge_e": -2.74}}, "anions'_mean_tetragonal_shift_along_a_b_c_A": [0.25, 0.03, 0.03], "effective_polar_frequency_per_cm": 212, "ions'_part_of_the_permittivity_33": {"linear": 55.8, "between fields of ±1 MV/cm": 55.6}}}, "monoclinic (P2₁/c)": {"mean_static_permittivity": {"r²SCAN+rVV10": 20.7, "r²SCAN": 21.0, "PBEsol": 21.5, "LDA": 20.3, "HSE06": 20.1}, "static_permittivity's_principal_values": {"r²SCAN+rVV10": [17.1, 21.7, 23.4], "r²SCAN": [17.5, 21.9, 23.6], "PBEsol": [17.8, 22.4, 24.4], "LDA": [16.8, 21.1, 23.1], "HSE06": [17.1, 20.7, 22.4]}, "mean_optical_permittivity": {"r²SCAN+rVV10": 5.02, "r²SCAN": 4.97, "PBEsol": 5.45, "LDA": 5.45, "HSE06": 4.57}, "Hill_bulk_and_shear_moduli_GPa": {"r²SCAN+rVV10": [156, 89]}, "gap_eV": {"r²SCAN+rVV10": 2.48, "r²SCAN": 2.44, "PBEsol": 2.2, "LDA": 2.26, "HSE06": 4.22}, "lattice_constants_A": {"r²SCAN+rVV10": [5.301, 5.153, 5.254], "r²SCAN": [5.352, 5.182, 5.245], "PBEsol": [5.315, 5.157, 5.229], "LDA": [5.253, 5.113, 5.202], "HSE06": [5.35, 5.178, 5.212]}, "what_explains_them_in_r²SCAN+rVV10": {"angles_deg": [90.0, 90.0, 98.9], "volume_per_cation_site_A3": 35.45, "density_g_per_cm3": 5.915, "by_element": {"Ce": {"coordination": 6.7, "bond_A": 2.258, "bader_charge_e": 2.41, "mean_born_charge_e": 5.51, "shift_against_O_pm_per_MV_per_cm": 0.67}, "Zr": {"coordination": 6.7, "bond_A": 2.145, "bader_charge_e": 2.68, "mean_born_charge_e": 5.34, "shift_against_O_pm_per_MV_per_cm": 0.59}, "O": {"coordination": 3.4, "bond_A": 2.151, "bader_charge_e": -1.33, "mean_born_charge_e": -2.67}}, "largest_shear_stress_that_the_held_shape_leaves_GPa": 0.3, "effective_polar_frequency_per_cm": 340, "ions'_part_of_the_permittivity_33": {"linear": 16.5, "between fields of ±1 MV/cm": 16.5}}}}, "changes": {"from": "ZrO2 with Ce on 6.25% of the cation sites, stress-free", "the polar phase's mean static permittivity": {"r²SCAN+rVV10": 0.1, "r²SCAN": 0.1, "PBEsol": 0.1, "LDA": 0.1, "HSE06": 0.1, "methods_agree_on_the_sign": "too close to tell"}, "the polar phase's e33, in C/m²": {"r²SCAN+rVV10": -0.1, "r²SCAN": -0.08, "PBEsol": -0.1, "LDA": -0.13, "HSE06": -0.08, "methods_agree_on_the_sign": "yes"}, "the polar phase's d33 with its plane clamped, in pm/V": {"r²SCAN+rVV10": -0.34, "r²SCAN": -0.29, "PBEsol": -0.34, "LDA": -0.48, "HSE06": -0.23, "methods_agree_on_the_sign": "yes"}, "the tetragonal phase's mean static permittivity": {"r²SCAN+rVV10": 0.4, "r²SCAN": 0.9, "PBEsol": 0.5, "LDA": 0.3, "HSE06": 0.8, "methods_agree_on_the_sign": "too close to tell"}, "the monoclinic phase's mean static permittivity": {"r²SCAN+rVV10": 0.0, "r²SCAN": 0.1, "PBEsol": 0.0, "LDA": 0.0, "HSE06": 0.1, "methods_agree_on_the_sign": "too close to tell"}}, "r²SCAN+rVV10_structure_of_the_polar_phase": {"cell_A": [[10.579, 0.0, 0.0], [0.0, 10.176, 0.0], [0.0, 0.0, 10.216]], "fractional_positions": {"Ce": "0.9893 0.9979 0.9956; 0.9893 0.9979 0.4956", "Zr": "0.0146 0.7540 0.7470; 0.0146 0.7540 0.2470; 0.9836 0.4910 0.0010; 0.9836 0.4910 0.5010; 0.0158 0.2641 0.7524; 0.0158 0.2641 0.2524; 0.7616 0.9899 0.7481; 0.7616 0.9899 0.2481; 0.7346 0.7579 0.0002; 0.7346 0.7579 0.5002; 0.7645 0.4912 0.7498; 0.7645 0.4912 0.2498; 0.7309 0.2598 0.9996; 0.7309 0.2598 0.4996; 0.4838 0.9912 0.0005; 0.4838 0.9912 0.5005; 0.5155 0.7576 0.7500; 0.5155 0.7576 0.2500; 0.4852 0.4917 0.0008; 0.4852 0.4917 0.5008; 0.5146 0.2571 0.7507; 0.5146 0.2571 0.2507; 0.2662 0.9898 0.7512; 0.2662 0.9898 0.2512; 0.2366 0.7549 0.9990; 0.2366 0.7549 0.4990; 0.2667 0.4913 0.7519; 0.2667 0.4913 0.2519; 0.2367 0.2607 0.0028; 0.2367 0.2607 0.5028", "O": "0.8634 0.8535 0.8711; 0.8780 0.8495 0.6262; 0.8634 0.8535 0.3711; 0.8780 0.8495 0.1262; 0.9336 0.5871 0.8186; 0.8156 0.5883 0.5685; 0.9336 0.5871 0.3186; 0.8156 0.5883 0.0685; 0.8646 0.3556 0.8757; 0.8834 0.3565 0.6254; 0.8646 0.3556 0.3757; 0.8834 0.3565 0.1254; 0.9276 0.0925 0.8027; 0.8076 0.0915 0.5671; 0.9276 0.0925 0.3027; 0.8076 0.0915 0.0671; 0.6144 0.8927 0.8740; 0.6321 0.8935 0.6230; 0.6144 0.8927 0.3740; 0.6321 0.8935 0.1230; 0.6831 0.6583 0.8193; 0.5672 0.6584 0.5707; 0.6831 0.6583 0.3193; 0.5672 0.6584 0.0707; 0.6146 0.3936 0.8744; 0.6330 0.3934 0.6251; 0.6146 0.3936 0.3744; 0.6330 0.3934 0.1251; 0.6795 0.1585 0.8207; 0.5628 0.1602 0.5706; 0.6795 0.1585 0.3207; 0.5628 0.1602 0.0706; 0.3664 0.8553 0.8748; 0.3863 0.8560 0.6245; 0.3664 0.8553 0.3748; 0.3863 0.8560 0.1245; 0.4336 0.5910 0.8222; 0.3180 0.5896 0.5716; 0.4336 0.5910 0.3222; 0.3180 0.5896 0.0716; 0.3659 0.3555 0.8745; 0.3844 0.3562 0.6248; 0.3659 0.3555 0.3745; 0.3844 0.3562 0.1248; 0.4305 0.0909 0.8219; 0.3147 0.0901 0.5729; 0.4305 0.0909 0.3219; 0.3147 0.0901 0.0729; 0.1204 0.8843 0.8691; 0.1406 0.8859 0.6262; 0.1204 0.8843 0.3691; 0.1406 0.8859 0.1262; 0.1825 0.6541 0.8210; 0.0655 0.6589 0.5678; 0.1825 0.6541 0.3210; 0.0655 0.6589 0.0678; 0.1173 0.3926 0.8784; 0.1346 0.3983 0.6280; 0.1173 0.3926 0.3784; 0.1346 0.3983 0.1280; 0.1760 0.1515 0.8313; 0.0704 0.1718 0.5780; 0.1760 0.1515 0.3313; 0.0704 0.1718 0.0780"}}, "run_times": ["one phase's search with PET-MAD, and its r²SCAN+rVV10 relaxations in our DFT code, 6 runs (96 atoms): 136 to 485 s each on 8 vCPUs (AMD EPYC, Intel Xeon).", "r²SCAN+rVV10 relaxations and responses to fields and strains, for 3 phases, in our DFT code (96 atoms): 4,981 s on 16 vCPUs (Intel Xeon 6975P-C).", "the phases relaxed again in r²SCAN, in our DFT code, with steps from PET-MAD (96 atoms): 126 s on 8 vCPUs (AMD EPYC).", "r²SCAN relaxations and responses to fields and strains, for 3 phases, in our DFT code (96 atoms): 2,235 s on 16 vCPUs (Intel Xeon 6975P-C).", "the phases relaxed again in PBEsol, in our DFT code, with steps from PET-MAD (96 atoms): 186 s on 8 vCPUs (Intel Xeon).", "PBEsol relaxations and responses to fields and strains, for 3 phases, in our DFT code (96 atoms): 1,872 s on 16 vCPUs (Intel Xeon 6975P-C).", "the phases relaxed again in LDA, in our DFT code, with steps from PET-MAD (96 atoms): 379 s on 8 vCPUs (Intel Xeon).", "LDA relaxations and responses to fields and strains, for 3 phases, in our DFT code (96 atoms): 1,074 s on 16 vCPUs (AMD EPYC 9R45).", "HSE06 relaxations and responses to fields and strains, for 3 phases, in our DFT code (96 atoms): 18,841 s on 16 vCPUs (AMD EPYC)."]}